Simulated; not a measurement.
{"formula": "CuInCr4S8", "space_group": "F-43m", "property": "magnetocrystalline anisotropy and orbital moments", "method": {"name": "r²SCAN with spin–orbit coupling, in the projected form, by second variation, without the spins' canting", "program": "dft", "known_error": "On insulators with first-row d³ or high-spin d⁵ ions in our tests, it missed the measured anisotropy by up to 0.35 meV per magnetic atom. On eight of those in the DFT code, second variation missed by up to 0.13 meV, which was half of that crystal's measured value, and gave the wrong sign for one with a tiny anisotropy. r²SCAN has no unique form for spins that can tilt. On 60 random magnets with small cells, in the DFT code but with older PAW data and coarser k-meshes, the spin–orbit part in its multicollinear form, which we trust less, differed from the projected form's by a median of 21%, and had the other sign for 6."}, "notes": ["The anisotropy is for 0 K, and includes the dipolar energy. We haven't tested the orbital moments against measurements.", "An element's sites are numbered as they come in the structure.", "The remaining notes are on the crystal's structure and ground state.", "r²SCAN can choose the wrong magnetic order, or give one to a crystal that really has none."], "caution": "Some of these results are doubtful; see the notes after them.", "values": {"anisotropy_constant_MJ_per_m3": -0.021, "anisotropy_energy_meV_per_magnetic_atom": -0.0082, "easy_plane_at_right_angles_to": "c", "direction_is_clear_of_the_known_error": false, "orbital_moments_μB": {"spins along c": {"Cu": 0.001, "Cr": -0.017}, "spins along a": {"Cu": 0.003, "Cr": -0.017}}}, "structure": {"cell": {"a": 10.073}, "sites": [["Cu", "4a", 0, 0, 0], ["In", "4c", 0.25, 0.25, 0.25], ["Cr", "16e", 0.6304, 0.6304, 0.6304], ["S", "16e", 0.3897, 0.3897, 0.3897], ["S", "16e", 0.8676, 0.8676, 0.8676]], "relaxed_in": "r²SCAN", "starting_structure": "a calculated one from the Materials Cloud three-dimensional crystals database, as copied in the data set Massive Atomic Diversity"}, "ground_state": {"method": "r²SCAN", "program": "dft", "energy_above_hull_meV_per_atom": 0, "magnetic_order": "antiferromagnetic"}, "notes_on_the_results": {"notes": ["In the calculated order, spins are opposed in 2/3 of the Cr–Cr pairs at 3.41 Å and in none at 3.71 Å. The real crystal's pattern can be another.", "Spin–orbit coupling is added to the collinear state by second variation. In r²SCAN the spin moments within atomic spheres are Cr ±2.69, S1 ±0.06 μB. Without spin–orbit coupling, and on a rough k-mesh, the gap is about 1.1 eV.", "The spins come out lying in the plane at right angles to c. Along c they cost 0.0082 meV per magnetic atom more, so K = −0.0206 MJ/m³, to within about 0.0001 from the k-points and their smearing. K is less than semilocal functionals usually miss by in an insulator, so which direction is easier isn't settled. The order has less symmetry than the crystal, and this is for the domain whose spins are reversed by the shortest step along [011] and kept by that along [110].", "In meV per magnetic atom, the energy along a less that along c is made of +0.0195 from spin–orbit coupling in second variation and −0.0277 from the dipolar fields between the atoms (without a sample's shape). Half the change in each element's spin–orbit energy is Cu +0.0017, In +0.0026, Cr +0.0164, S −0.0012. That splits what two elements cause together equally between them, and would add up to the first part if second order were exact.", "Orbital moments are means over a site's atoms, projected on orthogonalised (Löwdin) atomic orbitals, in second variation, and positive where parallel to the atom's spin.", "The dipolar part is summed over the spin density of the run without spin–orbit coupling. It leaves out each atom's field on itself, taking an atom to be all the points that lie nearest to it. With touching spheres as the atoms, it would be −0.0279 meV per magnetic atom, in place of −0.0277.", "In its projected form, r²SCAN sees the spin density only along the direction that is being tested, so a tilt of the spins away from that direction has no exchange field. Symmetry lets the spins cant when they lie along some of these directions. The projected form leaves out the energy of that canting, which can exceed the whole anisotropy, and reverse its sign. Second variation in the multicollinear form, which includes canting but can also give an ion a false anisotropy, above all one of spin ½, would make the whole energy along a less that along c −0.0111 meV per magnetic atom, in place of −0.0082.", "The finest k-mesh has 256 points, with a smearing of 0.05 eV. The directions are compared by their free energies at that smearing. The PAW data and the cutoff, of 528 eV, are the defaults of the DFT code.", "The remaining notes are on the crystal's structure and ground state.", "In its magnetic order, a distortion strains the crystal by up to 0.3% and shifts atoms by up to 0.01 Å, which is averaged out in the structure that is given.", "Without a U, the gap in r²SCAN of a compound with moments on an open d shell can be several times too narrow."]}, "run_times": {"this_property": ["r²SCAN single point (28 atoms, 32 k-points, spin-polarised): 16 s on 8 vCPUs (Intel Xeon).", "NumPy and SciPy, dipolar sum over the spin density: 12 s on 8 vCPUs (Intel Xeon).", "r²SCAN single point with force-theorem magnetic anisotropy, continued from the converged state, 3 runs (28 atoms, 32 k-points, spin-polarised): from 56 s to 4.0 min (256-point k-mesh for the non-self-consistent bands) on 8 vCPUs (Intel Xeon), summing to 7.8 min.", "Together these used 66 vCPU-minutes."]}}